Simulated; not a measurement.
{"formula": "La2O2ICl", "space_group": "P4mm", "property": "band gap", "method": {"name": "HSE06, without phonons or spin–orbit coupling, but for the values that name the coupling", "program": "dft", "known_error": "In our tests on crystals other than halides to which it gave 4 to 6 eV, HSE06 missed 14 measured band gaps by 0.4 eV on average, nearly always too narrow, and 28 edges of absorption by as much, either way."}, "notes": ["The change that spin–orbit coupling makes to the gap is from HSE06 made self-consistent with it."], "values": {"band_gap_eV": 4.86, "gap_type": "direct", "valence_top_at": "Γ", "conduction_bottom_at": "Γ", "least_direct_gap_eV": 4.86, "band_gap_with_spin_orbit_eV": 4.53, "least_direct_gap_with_spin_orbit_eV": 4.53}, "structure": {"cell": {"a": 4.128, "c": 8.19}, "sites": [["La", "1a", 0, 0, 0], ["La", "1b", 0.5, 0.5, 0.294], ["O", "2c", 0.5, 0, 0.152], ["I", "1a", 0, 0, 0.5315], ["Cl", "1b", 0.5, 0.5, 0.8437]], "relaxed_in": "r²SCAN", "starting_structure": "a calculated one, made by putting other elements into a structure from the Materials Project or the Crystallography Open Database and relaxing it with the learned potential PET-OMat"}, "ground_state": {"method": "r²SCAN", "program": "dft", "energy_above_hull_meV_per_atom": 23, "band_gap_eV": 3.93, "band_gap_with_spin_orbit_eV": 3.63, "magnetic_order": "none"}, "run_times": {"this_property": ["HSE06 single point with band energies (6 atoms, 75 k-points, bands at 3 k-points): 13 s on 16 vCPUs (Intel Xeon).", "HSE06 single point (6 atoms, 32 k-points): 7 s on 16 vCPUs (Intel Xeon).", "HSE06+SOC single point (6 atoms, 32 k-points): 70 s on 16 vCPUs (Intel Xeon).", "Together these used 24 vCPU-minutes."]}}